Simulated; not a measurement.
{"formula": "KLa2AgS4", "space_group": "Cmcm", "property": "Bader charges", "method": {"name": "r²SCAN+rVV10, with Bader's analysis of the density", "program": "our DFT code", "known_error": "In our tests on over 100 crystals, our DFT code's and VASP's mean charges of an element differed by 0.01 e in the median, and by about 0.3 e at most, in perchlorates, where our DFT code's match a calculation with all the electrons."}, "notes": ["Sites are numbered by element in the order of the structure's list, and are given only where an element's atoms differ by 0.05 e or more.", "A Bader charge is not an oxidation state: in a salt it's usually smaller, and in an alloy it also counts how the atoms share the space.", "Our own script averages the atoms' charges, and gives any maximum of the density on a bond between two like atoms of a non-metal or metalloid to those atoms.", "The remaining notes are on the crystal's structure and ground state.", "r²SCAN+rVV10 puts Cu's and Ag's filled d levels too high, so such a compound's gap is typically 0.6 to 1.1 eV too narrow, and can close."], "values": {"mean_charges_e": {"K": 0.84, "Ag": 0.26, "La": 1.9, "S": -1.23}, "charges_of_unlike_sites_e": {"S1": -1.35, "S2": -1.12, "S3": -1.22}, "mean_basin_volumes_Å3": {"K": 21.6, "Ag": 20.5, "La": 21.1, "S": 32.1}}, "structure": {"cell": {"a": 4.219, "b": 13.938, "c": 14.466}, "sites": [["K", "4c", 0, 0.1135, 0.25], ["Ag", "4c", 0, 0.8413, 0.25], ["La", "8f", 0, 0.3674, 0.0644], ["S", "4a", 0, 0, 0], ["S", "4c", 0, 0.4434, 0.25], ["S", "8f", 0, 0.2653, 0.6086]], "relaxed_in": "r²SCAN+rVV10", "starting_structure": "a calculated one from the Alexandria database"}, "ground_state": {"method": "r²SCAN+rVV10", "program": "our DFT code", "energy_above_hull_meV_per_atom": 19, "magnetic_order": "none"}, "run_times": {"this_property": ["Our DFT code, r²SCAN+rVV10 single point with Bader charges (16 atoms, 96 k-points): 11 s on 16 vCPUs (AMD EPYC)."]}}